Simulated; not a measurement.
{"series": "on several surfaces: Ta(OEt)₅ monomer binds at X–H and loses OEt as EtOH", "what_changes": "the surface", "about": "These values are gathered from the members' own records, and the series may have further members that aren't given here. A pair of members is compared in the methods that have both. The methods disagree on it if two put it in opposite orders, each by more than any stated margin, and it's otherwise too close to tell if one is within that margin. Signs are counted likewise. A percentage is null where the mean size is within the margin. Agreement between methods doesn't show that they're right.", "quantities": [{"quantity": "the barrier from the lowest earlier minimum on the surface to the saddle, in eV", "methods_and_checks": [{"for": ["Si(100)-(2×1), with one H on each dimer atom"], "about": "Plane-wave PAW DFT on slabs in VASP 6.6.1, with no zero-point terms. A learned potential proposed the structures, r²SCAN+rVV10 converged them, and any other method is a single point on those. This sort of step hasn't been checked against measurements. Where 17 of our saddles' energies from the gas were set against experiments, mostly for small molecules on silicon and metals, r²SCAN+rVV10 was off by 0.38 eV on average (70% of their mean size), and too low in 16. On the same structures the error was 0.30 eV (55%) in rev-vdW-DF2, 0.28 eV (51%) in RPBE. These checks, and any counts of repeated searches, are from calculations in our DFT code, another code. On our DFT code's structures for 81 cases, VASP's barriers and energies differed from that code's by a mean 0.016 eV in r²SCAN+rVV10 (1.4% of their mean size), by 0.009 eV or less in HSE06-D3(BJ) and RPBE (under 1%), and by 0.031 eV in rev-vdW-DF2 (3%). In the 38 quickest of 64 cases that were repeated whole, r²SCAN+rVV10's values differed by a median 0.013 eV (1%). But three of those searches ended with another path or site, and had values up to fourfold, or 1.5 eV, apart. RPBE has no dispersion term, so can put a state that dispersion binds, as it does a large adsorbed molecule, far too high. The methods' agreement is therefore also counted without it. A value “on a cluster” is a hybrid's on the slab, corrected to the named method on a cluster that is cut from it, and so isn't independent of that hybrid's."}, {"for": ["hydroxylated α-Al₂O₃(0001), with 15.3 bridging OH per nm²"], "about": "Plane-wave PAW DFT on slabs in VASP 6.6.1, with no zero-point terms. A learned potential proposed the structures, r²SCAN+rVV10 converged them, and any other method is a single point on those. This sort of step missed our check against measurements. Against 4 measured apparent activation energies, of silanes with silica's OH and of water with Al–CH₃, with zero-point terms added, r²SCAN+rVV10 was off by 0.27 eV on average (31% of their mean size), and too low in 2. On the same structures the error was 0.26 eV (30%) in HSE06-D3(BJ), 0.28 eV (33%) in rev-vdW-DF2, 0.48 eV (56%) in RPBE. Of 5 differences over 0.3 eV between those cases, r²SCAN+rVV10 had the right sign in 3, and was off by 0.45 eV (55%) on average. One reference was measured in supercritical CO₂, and one is our slope through two measured rates. No barrier of a metal precursor, or on a nitride, was checked. As a rough test of energies, one molecule's ligand exchanges in r²SCAN+rVV10 released this share of a whole cycle's measured heat, which includes the film's condensation: 72% for Al₂O₃. These checks, and any counts of repeated searches, are from calculations in our DFT code, another code. On our DFT code's structures for 81 cases, VASP's barriers and energies differed from that code's by a mean 0.016 eV in r²SCAN+rVV10 (1.4% of their mean size), by 0.009 eV or less in HSE06-D3(BJ) and RPBE (under 1%), and by 0.031 eV in rev-vdW-DF2 (3%). In the 38 quickest of 64 cases that were repeated whole, r²SCAN+rVV10's values differed by a median 0.013 eV (1%). But three of those searches ended with another path or site, and had values up to fourfold, or 1.5 eV, apart. RPBE has no dispersion term, so can put a state that dispersion binds, as it does a large adsorbed molecule, far too high. The methods' agreement is therefore also counted without it."}, {"for": ["α-cristobalite SiO₂(101) with 4.9 single silanols per nm²", "β-Si₃N₄(0001) with 6.0 NH₂ and 6.0 NH per nm²"], "about": "Plane-wave PAW DFT on slabs in VASP 6.6.1, with no zero-point terms. A learned potential proposed the structures, r²SCAN+rVV10 converged them, and any other method is a single point on those. This sort of step missed our check against measurements. Against 4 measured apparent activation energies, of silanes with silica's OH and of water with Al–CH₃, with zero-point terms added, r²SCAN+rVV10 was off by 0.27 eV on average (31% of their mean size), and too low in 2. On the same structures the error was 0.26 eV (30%) in HSE06-D3(BJ), 0.28 eV (33%) in rev-vdW-DF2, 0.48 eV (56%) in RPBE. Of 5 differences over 0.3 eV between those cases, r²SCAN+rVV10 had the right sign in 3, and was off by 0.45 eV (55%) on average. One reference was measured in supercritical CO₂, and one is our slope through two measured rates. No barrier of a metal precursor, or on a nitride, was checked. As a rough test of energies, one molecule's ligand exchanges in r²SCAN+rVV10 released this share of a whole cycle's measured heat, which includes the film's condensation: 72% for Al₂O₃. These checks, and any counts of repeated searches, are from calculations in our DFT code, another code. On our DFT code's structures for 81 cases, VASP's barriers and energies differed from that code's by a mean 0.016 eV in r²SCAN+rVV10 (1.4% of their mean size), by 0.009 eV or less in HSE06-D3(BJ) and RPBE (under 1%), and by 0.031 eV in rev-vdW-DF2 (3%). In the 38 quickest of 64 cases that were repeated whole, r²SCAN+rVV10's values differed by a median 0.013 eV (1%). But three of those searches ended with another path or site, and had values up to fourfold, or 1.5 eV, apart. RPBE has no dispersion term, so can put a state that dispersion binds, as it does a large adsorbed molecule, far too high. The methods' agreement is therefore also counted without it. A value “on a cluster” is a hybrid's on the slab, corrected to the named method on a cluster that is cut from it, and so isn't independent of that hybrid's."}], "members": [{"member": "Si(100)-(2×1), with one H on each dimer atom", "note": "Its own record lists a doubt.", "r²SCAN+rVV10": 1.02, "HSE06-D3(BJ)": 1.02, "rev-vdW-DF2": 1.01, "RPBE": 1.46, "ωB97M-V on a cluster": 1.22}, {"member": "hydroxylated α-Al₂O₃(0001), with 15.3 bridging OH per nm²", "note": "Its own record lists a doubt. Its largest rise ends at a product far above its lowest.", "r²SCAN+rVV10": 0.59, "HSE06-D3(BJ)": 0.6, "rev-vdW-DF2": 0.48, "RPBE": 0.6}, {"member": "α-cristobalite SiO₂(101) with 4.9 single silanols per nm²", "note": "Its own record lists a doubt. Its largest rise ends at a product far above its lowest.", "r²SCAN+rVV10": 0.01, "HSE06-D3(BJ)": 0.02, "rev-vdW-DF2": 0.0, "RPBE": 0.07, "ωB97M-V on a cluster": 0.06}, {"member": "β-Si₃N₄(0001) with 6.0 NH₂ and 6.0 NH per nm²", "r²SCAN+rVV10": 0.87, "HSE06-D3(BJ)": 0.84, "rev-vdW-DF2": 0.79, "RPBE": 0.71, "ωB97M-V on a cluster": 0.95}], "agreement": {"margin": 0.03, "all methods but RPBE and ωB97M-V on a cluster": {"on_each_member's_sign": {"agree": 3, "disagree": 0, "too_close_to_tell": 1}, "on_each_pair's_order": {"agree": 6, "disagree": 0}}, "all methods": {"on_each_member's_sign": {"agree": 3, "disagree": 0, "too_close_to_tell": 1}, "on_each_pair's_order": {"agree": 6, "disagree": 0}}, "HSE06-D3(BJ) against r²SCAN+rVV10": {"on_each_member's_sign": {"agree": 3, "disagree": 0, "too_close_to_tell": 1}, "on_each_pair's_order": {"agree": 6, "disagree": 0}, "mean_difference": -0.0025, "mean_absolute_difference_as_percent_of_the_mean_size": 2.0, "mean_absolute_difference_in_changes_between_members_as_percent_of_their_mean_size": 3.9}, "rev-vdW-DF2 against r²SCAN+rVV10": {"on_each_member's_sign": {"agree": 3, "disagree": 0, "too_close_to_tell": 1}, "on_each_pair's_order": {"agree": 6, "disagree": 0}, "mean_difference": -0.0525, "mean_absolute_difference_as_percent_of_the_mean_size": 8.4, "mean_absolute_difference_in_changes_between_members_as_percent_of_their_mean_size": 11.2}, "RPBE against r²SCAN+rVV10": {"on_each_member's_sign": {"agree": 3, "disagree": 0, "too_close_to_tell": 1}, "on_each_pair's_order": {"agree": 6, "disagree": 0}, "mean_difference": 0.0875, "mean_absolute_difference_as_percent_of_the_mean_size": 26.9, "mean_absolute_difference_in_changes_between_members_as_percent_of_their_mean_size": 55.9}, "ωB97M-V on a cluster against r²SCAN+rVV10": {"on_each_member's_sign": {"agree": 2, "disagree": 0, "too_close_to_tell": 1}, "on_each_pair's_order": {"agree": 3, "disagree": 0}, "mean_difference": 0.11, "mean_absolute_difference_as_percent_of_the_mean_size": 17.4, "mean_absolute_difference_in_changes_between_members_as_percent_of_their_mean_size": 14.9}}}, {"quantity": "the largest rise on the whole way from the reactants to the products, any desorption included, in eV", "methods_and_checks": [{"for": ["Si(100)-(2×1), with one H on each dimer atom"], "about": "Plane-wave PAW DFT on slabs in VASP 6.6.1, with no zero-point terms. A learned potential proposed the structures, r²SCAN+rVV10 converged them, and any other method is a single point on those. This sort of step hasn't been checked against measurements. Where 17 of our saddles' energies from the gas were set against experiments, mostly for small molecules on silicon and metals, r²SCAN+rVV10 was off by 0.38 eV on average (70% of their mean size), and too low in 16. On the same structures the error was 0.30 eV (55%) in rev-vdW-DF2, 0.28 eV (51%) in RPBE. These checks, and any counts of repeated searches, are from calculations in our DFT code, another code. On our DFT code's structures for 81 cases, VASP's barriers and energies differed from that code's by a mean 0.016 eV in r²SCAN+rVV10 (1.4% of their mean size), by 0.009 eV or less in HSE06-D3(BJ) and RPBE (under 1%), and by 0.031 eV in rev-vdW-DF2 (3%). In the 38 quickest of 64 cases that were repeated whole, r²SCAN+rVV10's values differed by a median 0.013 eV (1%). But three of those searches ended with another path or site, and had values up to fourfold, or 1.5 eV, apart. RPBE has no dispersion term, so can put a state that dispersion binds, as it does a large adsorbed molecule, far too high. The methods' agreement is therefore also counted without it. A value “on a cluster” is a hybrid's on the slab, corrected to the named method on a cluster that is cut from it, and so isn't independent of that hybrid's."}, {"for": ["hydroxylated α-Al₂O₃(0001), with 15.3 bridging OH per nm²"], "about": "Plane-wave PAW DFT on slabs in VASP 6.6.1, with no zero-point terms. A learned potential proposed the structures, r²SCAN+rVV10 converged them, and any other method is a single point on those. This sort of step missed our check against measurements. Against 4 measured apparent activation energies, of silanes with silica's OH and of water with Al–CH₃, with zero-point terms added, r²SCAN+rVV10 was off by 0.27 eV on average (31% of their mean size), and too low in 2. On the same structures the error was 0.26 eV (30%) in HSE06-D3(BJ), 0.28 eV (33%) in rev-vdW-DF2, 0.48 eV (56%) in RPBE. Of 5 differences over 0.3 eV between those cases, r²SCAN+rVV10 had the right sign in 3, and was off by 0.45 eV (55%) on average. One reference was measured in supercritical CO₂, and one is our slope through two measured rates. No barrier of a metal precursor, or on a nitride, was checked. As a rough test of energies, one molecule's ligand exchanges in r²SCAN+rVV10 released this share of a whole cycle's measured heat, which includes the film's condensation: 72% for Al₂O₃. These checks, and any counts of repeated searches, are from calculations in our DFT code, another code. On our DFT code's structures for 81 cases, VASP's barriers and energies differed from that code's by a mean 0.016 eV in r²SCAN+rVV10 (1.4% of their mean size), by 0.009 eV or less in HSE06-D3(BJ) and RPBE (under 1%), and by 0.031 eV in rev-vdW-DF2 (3%). In the 38 quickest of 64 cases that were repeated whole, r²SCAN+rVV10's values differed by a median 0.013 eV (1%). But three of those searches ended with another path or site, and had values up to fourfold, or 1.5 eV, apart. RPBE has no dispersion term, so can put a state that dispersion binds, as it does a large adsorbed molecule, far too high. The methods' agreement is therefore also counted without it."}, {"for": ["α-cristobalite SiO₂(101) with 4.9 single silanols per nm²", "β-Si₃N₄(0001) with 6.0 NH₂ and 6.0 NH per nm²"], "about": "Plane-wave PAW DFT on slabs in VASP 6.6.1, with no zero-point terms. A learned potential proposed the structures, r²SCAN+rVV10 converged them, and any other method is a single point on those. This sort of step missed our check against measurements. Against 4 measured apparent activation energies, of silanes with silica's OH and of water with Al–CH₃, with zero-point terms added, r²SCAN+rVV10 was off by 0.27 eV on average (31% of their mean size), and too low in 2. On the same structures the error was 0.26 eV (30%) in HSE06-D3(BJ), 0.28 eV (33%) in rev-vdW-DF2, 0.48 eV (56%) in RPBE. Of 5 differences over 0.3 eV between those cases, r²SCAN+rVV10 had the right sign in 3, and was off by 0.45 eV (55%) on average. One reference was measured in supercritical CO₂, and one is our slope through two measured rates. No barrier of a metal precursor, or on a nitride, was checked. As a rough test of energies, one molecule's ligand exchanges in r²SCAN+rVV10 released this share of a whole cycle's measured heat, which includes the film's condensation: 72% for Al₂O₃. These checks, and any counts of repeated searches, are from calculations in our DFT code, another code. On our DFT code's structures for 81 cases, VASP's barriers and energies differed from that code's by a mean 0.016 eV in r²SCAN+rVV10 (1.4% of their mean size), by 0.009 eV or less in HSE06-D3(BJ) and RPBE (under 1%), and by 0.031 eV in rev-vdW-DF2 (3%). In the 38 quickest of 64 cases that were repeated whole, r²SCAN+rVV10's values differed by a median 0.013 eV (1%). But three of those searches ended with another path or site, and had values up to fourfold, or 1.5 eV, apart. RPBE has no dispersion term, so can put a state that dispersion binds, as it does a large adsorbed molecule, far too high. The methods' agreement is therefore also counted without it. A value “on a cluster” is a hybrid's on the slab, corrected to the named method on a cluster that is cut from it, and so isn't independent of that hybrid's."}], "members": [{"member": "Si(100)-(2×1), with one H on each dimer atom", "note": "Its own record lists a doubt.", "r²SCAN+rVV10": 1.27, "HSE06-D3(BJ)": 1.02, "rev-vdW-DF2": 1.14, "RPBE": 2.22, "ωB97M-V on a cluster": 1.22}, {"member": "hydroxylated α-Al₂O₃(0001), with 15.3 bridging OH per nm²", "note": "Its own record lists a doubt. Its largest rise ends at a product far above its lowest.", "r²SCAN+rVV10": 1.64, "HSE06-D3(BJ)": 1.48, "rev-vdW-DF2": 1.52, "RPBE": 1.19}, {"member": "α-cristobalite SiO₂(101) with 4.9 single silanols per nm²", "note": "Its own record lists a doubt. Its largest rise ends at a product far above its lowest.", "r²SCAN+rVV10": 1.17, "HSE06-D3(BJ)": 1.01, "rev-vdW-DF2": 1.08, "RPBE": 0.49, "ωB97M-V on a cluster": 1.14}, {"member": "β-Si₃N₄(0001) with 6.0 NH₂ and 6.0 NH per nm²", "r²SCAN+rVV10": 1.27, "HSE06-D3(BJ)": 1.05, "rev-vdW-DF2": 1.11, "RPBE": 1.51, "ωB97M-V on a cluster": 1.18}], "agreement": {"margin": 0.03, "all methods but RPBE and ωB97M-V on a cluster": {"on_each_member's_sign": {"agree": 4, "disagree": 0}, "on_each_pair's_order": {"agree": 3, "disagree": 0, "too_close_to_tell": 3}}, "all methods": {"on_each_member's_sign": {"agree": 4, "disagree": 0}, "on_each_pair's_order": {"agree": 1, "disagree": 2, "too_close_to_tell": 3}}, "HSE06-D3(BJ) against r²SCAN+rVV10": {"on_each_member's_sign": {"agree": 4, "disagree": 0}, "on_each_pair's_order": {"agree": 4, "disagree": 0, "too_close_to_tell": 2}, "mean_difference": -0.197, "mean_absolute_difference_as_percent_of_the_mean_size": 14.8, "mean_absolute_difference_in_changes_between_members_as_percent_of_their_mean_size": 23.4}, "rev-vdW-DF2 against r²SCAN+rVV10": {"on_each_member's_sign": {"agree": 4, "disagree": 0}, "on_each_pair's_order": {"agree": 4, "disagree": 0, "too_close_to_tell": 2}, "mean_difference": -0.125, "mean_absolute_difference_as_percent_of_the_mean_size": 9.3, "mean_absolute_difference_in_changes_between_members_as_percent_of_their_mean_size": 15.6}, "RPBE against r²SCAN+rVV10": {"on_each_member's_sign": {"agree": 4, "disagree": 0}, "on_each_pair's_order": {"agree": 3, "disagree": 2, "too_close_to_tell": 1}, "mean_difference": 0.015, "mean_absolute_difference_as_percent_of_the_mean_size": 43.4, "mean_absolute_difference_in_changes_between_members_as_percent_of_their_mean_size": 395.7}, "ωB97M-V on a cluster against r²SCAN+rVV10": {"on_each_member's_sign": {"agree": 3, "disagree": 0}, "on_each_pair's_order": {"agree": 2, "disagree": 0, "too_close_to_tell": 1}, "mean_difference": -0.0567, "mean_absolute_difference_as_percent_of_the_mean_size": 4.6, "mean_absolute_difference_in_changes_between_members_as_percent_of_their_mean_size": 60.0}}}, {"quantity": "the saddle's energy from the gas, in eV", "methods_and_checks": [{"for": ["Si(100)-(2×1), with one H on each dimer atom"], "about": "Plane-wave PAW DFT on slabs in VASP 6.6.1, with no zero-point terms. A learned potential proposed the structures, r²SCAN+rVV10 converged them, and any other method is a single point on those. This sort of step hasn't been checked against measurements. Where 17 of our saddles' energies from the gas were set against experiments, mostly for small molecules on silicon and metals, r²SCAN+rVV10 was off by 0.38 eV on average (70% of their mean size), and too low in 16. On the same structures the error was 0.30 eV (55%) in rev-vdW-DF2, 0.28 eV (51%) in RPBE. These checks, and any counts of repeated searches, are from calculations in our DFT code, another code. On our DFT code's structures for 81 cases, VASP's barriers and energies differed from that code's by a mean 0.016 eV in r²SCAN+rVV10 (1.4% of their mean size), by 0.009 eV or less in HSE06-D3(BJ) and RPBE (under 1%), and by 0.031 eV in rev-vdW-DF2 (3%). In the 38 quickest of 64 cases that were repeated whole, r²SCAN+rVV10's values differed by a median 0.013 eV (1%). But three of those searches ended with another path or site, and had values up to fourfold, or 1.5 eV, apart. RPBE has no dispersion term, so can put a state that dispersion binds, as it does a large adsorbed molecule, far too high. The methods' agreement is therefore also counted without it. A value “on a cluster” is a hybrid's on the slab, corrected to the named method on a cluster that is cut from it, and so isn't independent of that hybrid's."}, {"for": ["hydroxylated α-Al₂O₃(0001), with 15.3 bridging OH per nm²"], "about": "Plane-wave PAW DFT on slabs in VASP 6.6.1, with no zero-point terms. A learned potential proposed the structures, r²SCAN+rVV10 converged them, and any other method is a single point on those. This sort of step missed our check against measurements. Against 4 measured apparent activation energies, of silanes with silica's OH and of water with Al–CH₃, with zero-point terms added, r²SCAN+rVV10 was off by 0.27 eV on average (31% of their mean size), and too low in 2. On the same structures the error was 0.26 eV (30%) in HSE06-D3(BJ), 0.28 eV (33%) in rev-vdW-DF2, 0.48 eV (56%) in RPBE. Of 5 differences over 0.3 eV between those cases, r²SCAN+rVV10 had the right sign in 3, and was off by 0.45 eV (55%) on average. One reference was measured in supercritical CO₂, and one is our slope through two measured rates. No barrier of a metal precursor, or on a nitride, was checked. As a rough test of energies, one molecule's ligand exchanges in r²SCAN+rVV10 released this share of a whole cycle's measured heat, which includes the film's condensation: 72% for Al₂O₃. These checks, and any counts of repeated searches, are from calculations in our DFT code, another code. On our DFT code's structures for 81 cases, VASP's barriers and energies differed from that code's by a mean 0.016 eV in r²SCAN+rVV10 (1.4% of their mean size), by 0.009 eV or less in HSE06-D3(BJ) and RPBE (under 1%), and by 0.031 eV in rev-vdW-DF2 (3%). In the 38 quickest of 64 cases that were repeated whole, r²SCAN+rVV10's values differed by a median 0.013 eV (1%). But three of those searches ended with another path or site, and had values up to fourfold, or 1.5 eV, apart. RPBE has no dispersion term, so can put a state that dispersion binds, as it does a large adsorbed molecule, far too high. The methods' agreement is therefore also counted without it."}, {"for": ["α-cristobalite SiO₂(101) with 4.9 single silanols per nm²", "β-Si₃N₄(0001) with 6.0 NH₂ and 6.0 NH per nm²"], "about": "Plane-wave PAW DFT on slabs in VASP 6.6.1, with no zero-point terms. A learned potential proposed the structures, r²SCAN+rVV10 converged them, and any other method is a single point on those. This sort of step missed our check against measurements. Against 4 measured apparent activation energies, of silanes with silica's OH and of water with Al–CH₃, with zero-point terms added, r²SCAN+rVV10 was off by 0.27 eV on average (31% of their mean size), and too low in 2. On the same structures the error was 0.26 eV (30%) in HSE06-D3(BJ), 0.28 eV (33%) in rev-vdW-DF2, 0.48 eV (56%) in RPBE. Of 5 differences over 0.3 eV between those cases, r²SCAN+rVV10 had the right sign in 3, and was off by 0.45 eV (55%) on average. One reference was measured in supercritical CO₂, and one is our slope through two measured rates. No barrier of a metal precursor, or on a nitride, was checked. As a rough test of energies, one molecule's ligand exchanges in r²SCAN+rVV10 released this share of a whole cycle's measured heat, which includes the film's condensation: 72% for Al₂O₃. These checks, and any counts of repeated searches, are from calculations in our DFT code, another code. On our DFT code's structures for 81 cases, VASP's barriers and energies differed from that code's by a mean 0.016 eV in r²SCAN+rVV10 (1.4% of their mean size), by 0.009 eV or less in HSE06-D3(BJ) and RPBE (under 1%), and by 0.031 eV in rev-vdW-DF2 (3%). In the 38 quickest of 64 cases that were repeated whole, r²SCAN+rVV10's values differed by a median 0.013 eV (1%). But three of those searches ended with another path or site, and had values up to fourfold, or 1.5 eV, apart. RPBE has no dispersion term, so can put a state that dispersion binds, as it does a large adsorbed molecule, far too high. The methods' agreement is therefore also counted without it. A value “on a cluster” is a hybrid's on the slab, corrected to the named method on a cluster that is cut from it, and so isn't independent of that hybrid's."}], "members": [{"member": "Si(100)-(2×1), with one H on each dimer atom", "note": "Its own record lists a doubt.", "r²SCAN+rVV10": 0.2, "HSE06-D3(BJ)": 0.04, "rev-vdW-DF2": 0.19, "RPBE": 2.22, "ωB97M-V on a cluster": 0.27}, {"member": "hydroxylated α-Al₂O₃(0001), with 15.3 bridging OH per nm²", "note": "Its own record lists a doubt. Its largest rise ends at a product far above its lowest.", "r²SCAN+rVV10": -1.53, "HSE06-D3(BJ)": -1.6, "rev-vdW-DF2": -1.42, "RPBE": 1.19}, {"member": "α-cristobalite SiO₂(101) with 4.9 single silanols per nm²", "note": "Its own record lists a doubt. Its largest rise ends at a product far above its lowest.", "r²SCAN+rVV10": -1.66, "HSE06-D3(BJ)": -1.62, "rev-vdW-DF2": -1.51, "RPBE": 0.49, "ωB97M-V on a cluster": -1.63}, {"member": "β-Si₃N₄(0001) with 6.0 NH₂ and 6.0 NH per nm²", "r²SCAN+rVV10": -0.6, "HSE06-D3(BJ)": -0.65, "rev-vdW-DF2": -0.42, "RPBE": 1.51, "ωB97M-V on a cluster": -0.59}], "agreement": {"margin": 0.03, "all methods but RPBE and ωB97M-V on a cluster": {"on_each_member's_sign": {"agree": 4, "disagree": 0}, "on_each_pair's_order": {"agree": 5, "disagree": 0, "too_close_to_tell": 1}}, "all methods": {"on_each_member's_sign": {"agree": 1, "disagree": 3}, "on_each_pair's_order": {"agree": 5, "disagree": 0, "too_close_to_tell": 1}}, "HSE06-D3(BJ) against r²SCAN+rVV10": {"on_each_member's_sign": {"agree": 4, "disagree": 0}, "on_each_pair's_order": {"agree": 5, "disagree": 0, "too_close_to_tell": 1}, "mean_difference": -0.06, "mean_absolute_difference_as_percent_of_the_mean_size": 8.0, "mean_absolute_difference_in_changes_between_members_as_percent_of_their_mean_size": 9.5}, "rev-vdW-DF2 against r²SCAN+rVV10": {"on_each_member's_sign": {"agree": 4, "disagree": 0}, "on_each_pair's_order": {"agree": 6, "disagree": 0}, "mean_difference": 0.107, "mean_absolute_difference_as_percent_of_the_mean_size": 11.3, "mean_absolute_difference_in_changes_between_members_as_percent_of_their_mean_size": 9.4}, "RPBE against r²SCAN+rVV10": {"on_each_member's_sign": {"agree": 1, "disagree": 3}, "on_each_pair's_order": {"agree": 6, "disagree": 0}, "mean_difference": 2.25, "mean_absolute_difference_as_percent_of_the_mean_size": 225.6, "mean_absolute_difference_in_changes_between_members_as_percent_of_their_mean_size": 32.9}, "ωB97M-V on a cluster against r²SCAN+rVV10": {"on_each_member's_sign": {"agree": 3, "disagree": 0}, "on_each_pair's_order": {"agree": 3, "disagree": 0}, "mean_difference": 0.0367, "mean_absolute_difference_as_percent_of_the_mean_size": 4.5, "mean_absolute_difference_in_changes_between_members_as_percent_of_their_mean_size": 3.2}}}, {"quantity": "the adsorption energy, in eV", "methods_and_checks": [{"for": ["Si(100)-(2×1), with one H on each dimer atom"], "about": "Plane-wave PAW DFT on slabs in VASP 6.6.1, with no zero-point terms. A learned potential proposed the structures, r²SCAN+rVV10 converged them, and any other method is a single point on those. This sort of step hasn't been checked against measurements. Where 17 of our saddles' energies from the gas were set against experiments, mostly for small molecules on silicon and metals, r²SCAN+rVV10 was off by 0.38 eV on average (70% of their mean size), and too low in 16. On the same structures the error was 0.30 eV (55%) in rev-vdW-DF2, 0.28 eV (51%) in RPBE. These checks, and any counts of repeated searches, are from calculations in our DFT code, another code. On our DFT code's structures for 81 cases, VASP's barriers and energies differed from that code's by a mean 0.016 eV in r²SCAN+rVV10 (1.4% of their mean size), by 0.009 eV or less in HSE06-D3(BJ) and RPBE (under 1%), and by 0.031 eV in rev-vdW-DF2 (3%). In the 38 quickest of 64 cases that were repeated whole, r²SCAN+rVV10's values differed by a median 0.013 eV (1%). But three of those searches ended with another path or site, and had values up to fourfold, or 1.5 eV, apart. RPBE has no dispersion term, so can put a state that dispersion binds, as it does a large adsorbed molecule, far too high. The methods' agreement is therefore also counted without it. A value “on a cluster” is a hybrid's on the slab, corrected to the named method on a cluster that is cut from it, and so isn't independent of that hybrid's."}, {"for": ["hydroxylated α-Al₂O₃(0001), with 15.3 bridging OH per nm²"], "about": "Plane-wave PAW DFT on slabs in VASP 6.6.1, with no zero-point terms. A learned potential proposed the structures, r²SCAN+rVV10 converged them, and any other method is a single point on those. This sort of step missed our check against measurements. Against 4 measured apparent activation energies, of silanes with silica's OH and of water with Al–CH₃, with zero-point terms added, r²SCAN+rVV10 was off by 0.27 eV on average (31% of their mean size), and too low in 2. On the same structures the error was 0.26 eV (30%) in HSE06-D3(BJ), 0.28 eV (33%) in rev-vdW-DF2, 0.48 eV (56%) in RPBE. Of 5 differences over 0.3 eV between those cases, r²SCAN+rVV10 had the right sign in 3, and was off by 0.45 eV (55%) on average. One reference was measured in supercritical CO₂, and one is our slope through two measured rates. No barrier of a metal precursor, or on a nitride, was checked. As a rough test of energies, one molecule's ligand exchanges in r²SCAN+rVV10 released this share of a whole cycle's measured heat, which includes the film's condensation: 72% for Al₂O₃. These checks, and any counts of repeated searches, are from calculations in our DFT code, another code. On our DFT code's structures for 81 cases, VASP's barriers and energies differed from that code's by a mean 0.016 eV in r²SCAN+rVV10 (1.4% of their mean size), by 0.009 eV or less in HSE06-D3(BJ) and RPBE (under 1%), and by 0.031 eV in rev-vdW-DF2 (3%). In the 38 quickest of 64 cases that were repeated whole, r²SCAN+rVV10's values differed by a median 0.013 eV (1%). But three of those searches ended with another path or site, and had values up to fourfold, or 1.5 eV, apart. RPBE has no dispersion term, so can put a state that dispersion binds, as it does a large adsorbed molecule, far too high. The methods' agreement is therefore also counted without it."}, {"for": ["α-cristobalite SiO₂(101) with 4.9 single silanols per nm²", "β-Si₃N₄(0001) with 6.0 NH₂ and 6.0 NH per nm²"], "about": "Plane-wave PAW DFT on slabs in VASP 6.6.1, with no zero-point terms. A learned potential proposed the structures, r²SCAN+rVV10 converged them, and any other method is a single point on those. This sort of step missed our check against measurements. Against 4 measured apparent activation energies, of silanes with silica's OH and of water with Al–CH₃, with zero-point terms added, r²SCAN+rVV10 was off by 0.27 eV on average (31% of their mean size), and too low in 2. On the same structures the error was 0.26 eV (30%) in HSE06-D3(BJ), 0.28 eV (33%) in rev-vdW-DF2, 0.48 eV (56%) in RPBE. Of 5 differences over 0.3 eV between those cases, r²SCAN+rVV10 had the right sign in 3, and was off by 0.45 eV (55%) on average. One reference was measured in supercritical CO₂, and one is our slope through two measured rates. No barrier of a metal precursor, or on a nitride, was checked. As a rough test of energies, one molecule's ligand exchanges in r²SCAN+rVV10 released this share of a whole cycle's measured heat, which includes the film's condensation: 72% for Al₂O₃. These checks, and any counts of repeated searches, are from calculations in our DFT code, another code. On our DFT code's structures for 81 cases, VASP's barriers and energies differed from that code's by a mean 0.016 eV in r²SCAN+rVV10 (1.4% of their mean size), by 0.009 eV or less in HSE06-D3(BJ) and RPBE (under 1%), and by 0.031 eV in rev-vdW-DF2 (3%). In the 38 quickest of 64 cases that were repeated whole, r²SCAN+rVV10's values differed by a median 0.013 eV (1%). But three of those searches ended with another path or site, and had values up to fourfold, or 1.5 eV, apart. RPBE has no dispersion term, so can put a state that dispersion binds, as it does a large adsorbed molecule, far too high. The methods' agreement is therefore also counted without it. A value “on a cluster” is a hybrid's on the slab, corrected to the named method on a cluster that is cut from it, and so isn't independent of that hybrid's."}], "members": [{"member": "Si(100)-(2×1), with one H on each dimer atom", "note": "Its own record lists a doubt.", "r²SCAN+rVV10": -0.81, "HSE06-D3(BJ)": -0.99, "rev-vdW-DF2": -0.82, "RPBE": 0.76, "ωB97M-V on a cluster": -0.95}, {"member": "hydroxylated α-Al₂O₃(0001), with 15.3 bridging OH per nm²", "note": "Its own record lists a doubt. Its largest rise ends at a product far above its lowest.", "r²SCAN+rVV10": -2.12, "HSE06-D3(BJ)": -2.21, "rev-vdW-DF2": -1.9, "RPBE": 0.59}, {"member": "α-cristobalite SiO₂(101) with 4.9 single silanols per nm²", "note": "Its own record lists a doubt. Its largest rise ends at a product far above its lowest.", "r²SCAN+rVV10": -1.67, "HSE06-D3(BJ)": -1.64, "rev-vdW-DF2": -1.51, "RPBE": 0.42, "ωB97M-V on a cluster": -1.69}, {"member": "β-Si₃N₄(0001) with 6.0 NH₂ and 6.0 NH per nm²", "r²SCAN+rVV10": -1.46, "HSE06-D3(BJ)": -1.49, "rev-vdW-DF2": -1.21, "RPBE": 0.79, "ωB97M-V on a cluster": -1.54}], "agreement": {"margin": 0.03, "all methods but RPBE and ωB97M-V on a cluster": {"on_each_member's_sign": {"agree": 4, "disagree": 0}, "on_each_pair's_order": {"agree": 6, "disagree": 0}}, "all methods": {"on_each_member's_sign": {"agree": 0, "disagree": 4}, "on_each_pair's_order": {"agree": 4, "disagree": 1, "too_close_to_tell": 1}}, "HSE06-D3(BJ) against r²SCAN+rVV10": {"on_each_member's_sign": {"agree": 4, "disagree": 0}, "on_each_pair's_order": {"agree": 6, "disagree": 0}, "mean_difference": -0.0675, "mean_absolute_difference_as_percent_of_the_mean_size": 5.4, "mean_absolute_difference_in_changes_between_members_as_percent_of_their_mean_size": 16.7}, "rev-vdW-DF2 against r²SCAN+rVV10": {"on_each_member's_sign": {"agree": 4, "disagree": 0}, "on_each_pair's_order": {"agree": 6, "disagree": 0}, "mean_difference": 0.155, "mean_absolute_difference_as_percent_of_the_mean_size": 10.6, "mean_absolute_difference_in_changes_between_members_as_percent_of_their_mean_size": 20.3}, "RPBE against r²SCAN+rVV10": {"on_each_member's_sign": {"agree": 0, "disagree": 4}, "on_each_pair's_order": {"agree": 4, "disagree": 1, "too_close_to_tell": 1}, "mean_difference": 2.15, "mean_absolute_difference_as_percent_of_the_mean_size": 142.2, "mean_absolute_difference_in_changes_between_members_as_percent_of_their_mean_size": 86.5}, "ωB97M-V on a cluster against r²SCAN+rVV10": {"on_each_member's_sign": {"agree": 3, "disagree": 0}, "on_each_pair's_order": {"agree": 3, "disagree": 0}, "mean_difference": -0.08, "mean_absolute_difference_as_percent_of_the_mean_size": 6.1, "mean_absolute_difference_in_changes_between_members_as_percent_of_their_mean_size": 14.0}}}, {"quantity": "the reaction energy, in eV", "methods_and_checks": [{"for": ["Si(100)-(2×1), with one H on each dimer atom"], "about": "Plane-wave PAW DFT on slabs in VASP 6.6.1, with no zero-point terms. A learned potential proposed the structures, r²SCAN+rVV10 converged them, and any other method is a single point on those. This sort of step hasn't been checked against measurements. Where 17 of our saddles' energies from the gas were set against experiments, mostly for small molecules on silicon and metals, r²SCAN+rVV10 was off by 0.38 eV on average (70% of their mean size), and too low in 16. On the same structures the error was 0.30 eV (55%) in rev-vdW-DF2, 0.28 eV (51%) in RPBE. These checks, and any counts of repeated searches, are from calculations in our DFT code, another code. On our DFT code's structures for 81 cases, VASP's barriers and energies differed from that code's by a mean 0.016 eV in r²SCAN+rVV10 (1.4% of their mean size), by 0.009 eV or less in HSE06-D3(BJ) and RPBE (under 1%), and by 0.031 eV in rev-vdW-DF2 (3%). In the 38 quickest of 64 cases that were repeated whole, r²SCAN+rVV10's values differed by a median 0.013 eV (1%). But three of those searches ended with another path or site, and had values up to fourfold, or 1.5 eV, apart. RPBE has no dispersion term, so can put a state that dispersion binds, as it does a large adsorbed molecule, far too high. The methods' agreement is therefore also counted without it. A value “on a cluster” is a hybrid's on the slab, corrected to the named method on a cluster that is cut from it, and so isn't independent of that hybrid's."}, {"for": ["hydroxylated α-Al₂O₃(0001), with 15.3 bridging OH per nm²"], "about": "Plane-wave PAW DFT on slabs in VASP 6.6.1, with no zero-point terms. A learned potential proposed the structures, r²SCAN+rVV10 converged them, and any other method is a single point on those. This sort of step missed our check against measurements. Against 4 measured apparent activation energies, of silanes with silica's OH and of water with Al–CH₃, with zero-point terms added, r²SCAN+rVV10 was off by 0.27 eV on average (31% of their mean size), and too low in 2. On the same structures the error was 0.26 eV (30%) in HSE06-D3(BJ), 0.28 eV (33%) in rev-vdW-DF2, 0.48 eV (56%) in RPBE. Of 5 differences over 0.3 eV between those cases, r²SCAN+rVV10 had the right sign in 3, and was off by 0.45 eV (55%) on average. One reference was measured in supercritical CO₂, and one is our slope through two measured rates. No barrier of a metal precursor, or on a nitride, was checked. As a rough test of energies, one molecule's ligand exchanges in r²SCAN+rVV10 released this share of a whole cycle's measured heat, which includes the film's condensation: 72% for Al₂O₃. These checks, and any counts of repeated searches, are from calculations in our DFT code, another code. On our DFT code's structures for 81 cases, VASP's barriers and energies differed from that code's by a mean 0.016 eV in r²SCAN+rVV10 (1.4% of their mean size), by 0.009 eV or less in HSE06-D3(BJ) and RPBE (under 1%), and by 0.031 eV in rev-vdW-DF2 (3%). In the 38 quickest of 64 cases that were repeated whole, r²SCAN+rVV10's values differed by a median 0.013 eV (1%). But three of those searches ended with another path or site, and had values up to fourfold, or 1.5 eV, apart. RPBE has no dispersion term, so can put a state that dispersion binds, as it does a large adsorbed molecule, far too high. The methods' agreement is therefore also counted without it."}, {"for": ["α-cristobalite SiO₂(101) with 4.9 single silanols per nm²", "β-Si₃N₄(0001) with 6.0 NH₂ and 6.0 NH per nm²"], "about": "Plane-wave PAW DFT on slabs in VASP 6.6.1, with no zero-point terms. A learned potential proposed the structures, r²SCAN+rVV10 converged them, and any other method is a single point on those. This sort of step missed our check against measurements. Against 4 measured apparent activation energies, of silanes with silica's OH and of water with Al–CH₃, with zero-point terms added, r²SCAN+rVV10 was off by 0.27 eV on average (31% of their mean size), and too low in 2. On the same structures the error was 0.26 eV (30%) in HSE06-D3(BJ), 0.28 eV (33%) in rev-vdW-DF2, 0.48 eV (56%) in RPBE. Of 5 differences over 0.3 eV between those cases, r²SCAN+rVV10 had the right sign in 3, and was off by 0.45 eV (55%) on average. One reference was measured in supercritical CO₂, and one is our slope through two measured rates. No barrier of a metal precursor, or on a nitride, was checked. As a rough test of energies, one molecule's ligand exchanges in r²SCAN+rVV10 released this share of a whole cycle's measured heat, which includes the film's condensation: 72% for Al₂O₃. These checks, and any counts of repeated searches, are from calculations in our DFT code, another code. On our DFT code's structures for 81 cases, VASP's barriers and energies differed from that code's by a mean 0.016 eV in r²SCAN+rVV10 (1.4% of their mean size), by 0.009 eV or less in HSE06-D3(BJ) and RPBE (under 1%), and by 0.031 eV in rev-vdW-DF2 (3%). In the 38 quickest of 64 cases that were repeated whole, r²SCAN+rVV10's values differed by a median 0.013 eV (1%). But three of those searches ended with another path or site, and had values up to fourfold, or 1.5 eV, apart. RPBE has no dispersion term, so can put a state that dispersion binds, as it does a large adsorbed molecule, far too high. The methods' agreement is therefore also counted without it. A value “on a cluster” is a hybrid's on the slab, corrected to the named method on a cluster that is cut from it, and so isn't independent of that hybrid's."}], "members": [{"member": "Si(100)-(2×1), with one H on each dimer atom", "note": "Its own record lists a doubt.", "r²SCAN+rVV10": 0.46, "HSE06-D3(BJ)": 0.03, "rev-vdW-DF2": 0.32, "RPBE": 1.3, "ωB97M-V on a cluster": 0.25}, {"member": "hydroxylated α-Al₂O₃(0001), with 15.3 bridging OH per nm²", "note": "Its own record lists a doubt. Its largest rise ends at a product far above its lowest.", "r²SCAN+rVV10": -1.34, "HSE06-D3(BJ)": -1.52, "rev-vdW-DF2": -1.14, "RPBE": 0.7}, {"member": "α-cristobalite SiO₂(101) with 4.9 single silanols per nm²", "note": "Its own record lists a doubt. In RPBE another of its products lies lower. Its largest rise ends at a product far above its lowest.", "r²SCAN+rVV10": -1.46, "HSE06-D3(BJ)": -1.49, "rev-vdW-DF2": -1.28, "RPBE": 0.1}, {"member": "β-Si₃N₄(0001) with 6.0 NH₂ and 6.0 NH per nm²", "r²SCAN+rVV10": -0.19, "HSE06-D3(BJ)": -0.43, "rev-vdW-DF2": -0.1, "RPBE": 0.93, "ωB97M-V on a cluster": -0.36}], "agreement": {"margin": 0.03, "all methods but RPBE and ωB97M-V on a cluster": {"on_each_member's_sign": {"agree": 3, "disagree": 0, "too_close_to_tell": 1}, "on_each_pair's_order": {"agree": 5, "disagree": 0, "too_close_to_tell": 1}}, "all methods": {"on_each_member's_sign": {"agree": 0, "disagree": 3, "too_close_to_tell": 1}, "on_each_pair's_order": {"agree": 5, "disagree": 0, "too_close_to_tell": 1}}, "HSE06-D3(BJ) against r²SCAN+rVV10": {"on_each_member's_sign": {"agree": 3, "disagree": 0, "too_close_to_tell": 1}, "on_each_pair's_order": {"agree": 5, "disagree": 0, "too_close_to_tell": 1}, "mean_difference": -0.22, "mean_absolute_difference_as_percent_of_the_mean_size": 25.5, "mean_absolute_difference_in_changes_between_members_as_percent_of_their_mean_size": 18.2}, "rev-vdW-DF2 against r²SCAN+rVV10": {"on_each_member's_sign": {"agree": 4, "disagree": 0}, "on_each_pair's_order": {"agree": 6, "disagree": 0}, "mean_difference": 0.0825, "mean_absolute_difference_as_percent_of_the_mean_size": 17.7, "mean_absolute_difference_in_changes_between_members_as_percent_of_their_mean_size": 16.1}, "RPBE against r²SCAN+rVV10": {"on_each_member's_sign": {"agree": 1, "disagree": 3}, "on_each_pair's_order": {"agree": 6, "disagree": 0}, "mean_difference": 1.39, "mean_absolute_difference_as_percent_of_the_mean_size": 161.2, "mean_absolute_difference_in_changes_between_members_as_percent_of_their_mean_size": 58.5}, "ωB97M-V on a cluster against r²SCAN+rVV10": {"on_each_member's_sign": {"agree": 2, "disagree": 0}, "on_each_pair's_order": {"agree": 1, "disagree": 0}, "mean_difference": -0.19, "mean_absolute_difference_as_percent_of_the_mean_size": 58.5, "mean_absolute_difference_in_changes_between_members_as_percent_of_their_mean_size": 6.2}}}]}